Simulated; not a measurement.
{"formula": "LaPt2Si2", "space_group": "P4/nmm", "property": "orbital make-up of the electronic states", "method": {"name": "r²SCAN, with Löwdin's projections of the states", "program": "our DFT code", "known_error": "In our tests on 61 crystals, our DFT code and VASP agreed within 0.05 eV on a centre and 1 point on a share nine times in ten, but another choice of orbitals often changes a share by 10 to 60% of itself, and typically moves a centre by 0.1 eV, or by 0.3 for an early metal's d and 0.7 for a metal's p."}, "notes": ["Our DFT code projects the states on free atoms' orbitals, made orthogonal by Löwdin's method, and our own script averages over energy, so counts and shares are approximate.", "A shell's centre is the mean energy of the middle 80% of its filled states, over all its element's atoms, and its marks are the means around their 10% and 90% points. Its count includes its share of the bonds, so a formally empty shell has one too.", "Energies are from the Fermi level, and states are counted down to −12 eV, or −17 for La 5d and Si 3p. A shell may have gaps between its marks, so its centre is a mean and needn't be a level. Weight in a distant band can pull a mark far out, and the centre too.", "Densities of states are of both spins, and are converged to about 5%, except beside narrow peaks and in dips. Those at the Fermi level are averaged over about 0.1 eV, so beside a steep edge they take in its tail.", "The rest of the states lies in shells that aren't named, such as most elements' outer s, or in no orbital, as between the atoms. Most metals' empty p shells aren't projected on, so their neighbours' counts and shares take in part of that weight.", "The d shell of La is wide enough to take in part of the neighbours' states, so its weight in the filled states and at the Fermi level can be too high.", "The f shell of La is empty in the free atom, so its count is mixed in from other states, and its weight in the filled states and at the Fermi level depends much on the projection.", "These states are calculated without spin–orbit coupling, which would split Pt 5d."], "values": {"filled_shells": {"La 5d": {"electrons_per_atom": 2.3, "centre_eV": -2.99, "lower_mark_eV": -8.3, "upper_mark_eV": -0.4}, "La 4f": {"electrons_per_atom": 0.2, "centre_eV": -2.4, "lower_mark_eV": -6.1, "upper_mark_eV": -0.3}, "Pt 5d": {"electrons_per_atom": 8.9, "centre_eV": -4.25, "lower_mark_eV": -6.3, "upper_mark_eV": -2.1}, "Si 3p": {"electrons_per_atom": 2.8, "centre_eV": -3.96, "lower_mark_eV": -7.3, "upper_mark_eV": -0.7}}, "states_at_the_fermi_level_per_eV_per_atom": 0.49, "mean_states_per_eV_per_atom_in_ranges_from_the_fermi_level": {"−1.5 to 0 eV": 0.5, "−0.3 to 0 eV": 0.45, "0 to 0.3 eV": 0.48, "0 to 1.5 eV": 0.33}, "shares_at_the_fermi_level_percent": {"Si 3p": 31, "La 5d": 29, "Pt 5d": 26, "La 4f": 4, "the rest": 11}, "states_at_the_fermi_level_per_eV_per_atom_of_its_element": {"La 5d": 0.71, "La 4f": 0.091, "Pt 5d": 0.32, "Si 3p": 0.38}}, "structure": {"origin_choice": 2, "cell": {"a": 4.31, "c": 9.849}, "sites": [["La", "2c", 0.25, 0.25, 0.2565], ["Pt", "2a", 0.75, 0.25, 0], ["Pt", "2c", 0.25, 0.25, 0.6197], ["Si", "2b", 0.75, 0.25, 0.5], ["Si", "2c", 0.25, 0.25, 0.8718]], "relaxed_in": "r²SCAN", "starting_structure": "a calculated one from the Materials Project"}, "ground_state": {"method": "r²SCAN", "program": "our DFT code", "energy_above_hull_meV_per_atom": 0, "magnetic_order": "none"}, "notes_on_the_results": {"notes": ["Within 1.5 eV of the Fermi level the density of states, per eV and atom and averaged over about 0.1 eV, is highest (0.61) at −0.55 eV. It stays above half of that from −2.33 to +0.53 eV. Within 1.5 eV of the Fermi level it is lowest (0.20) at +1.45 eV."]}, "run_times": {"this_property": ["Our DFT code, r²SCAN single point with density of states (10 atoms, 256 k-points, 1,575-point k-mesh for the density of states): 14 s on 16 vCPUs (AMD EPYC)."]}}